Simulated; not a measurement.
{"formula": "Lu5Ir2", "space_group": "C2/c", "property": "optical response and colour of a metal", "method": {"name": "r²SCAN", "program": "dft", "known_error": "In our tests on 21 metals, its reflectance near 633 nm missed the measured one by 4 percentage points in the median, but by 19 to 28 in copper, TiN and AuAl₂, and in an earlier test by 38 in VN."}, "notes": ["The spectrum is that of independent particles, without local fields or spin–orbit coupling. The free electrons' damping isn't calculated, but taken as 0.1 eV. The transitions between bands are smeared by 0.1 eV, and their lifetimes, which would smooth peaks and dips, are left out.", "A reflectance is a flat surface's at normal incidence, and the colour is that of its mirror reflection in daylight. They and ε are means over polarisations. The film is free-standing and has that mean ε, and the sunlight is AM1.5G. The sphere is far smaller than the wavelength, and a value for a range is a mean over photon energy.", "The lowest plasmon is taken as the first energy at which ε₁ rises through zero with an ε₂ under 2, or under 5 if that zero is sharp. The strongest peak of energy loss can lie far higher. Over 8 eV ε₁ often grazes zero, so the plasmon can be many eV wide, and another zero could have counted. Its energy hasn't been tested against measurement."], "structure": {"cell": {"a": 15.126, "b": 6.372, "c": 7.064, "beta": 97.03}, "sites": [["Lu", "4e", 0, 0.0706, 0.25], ["Lu", "8f", 0.0908, 0.3773, 0.9201], ["Lu", "8f", 0.2212, 0.0646, 0.3186], ["Ir", "8f", 0.1087, 0.2195, 0.5715]], "relaxed_in": "r²SCAN", "starting_structure": "a measured one from the Crystallography Open Database"}, "values": {"unscreened_plasma_energy_of_free_electrons_eV": 1.92, "least_unscreened_plasma_energy_over_polarisations_eV": 1.6, "polarisation_of_plasmon_and_onset": "in the direction in which the crystal conducts best", "lowest_plasmon_eV": 13.77, "interband_onset_eV": null, "reflectance_percent": {"450 nm": 44, "550 nm": 45, "633 nm": 48, "650 nm": 49}, "permittivity_at_633_nm": {"ε1": 1.3, "ε2": 15}, "interband_ε2": {"0.5 eV": 86, "0.75 eV": 52, "1 eV": 32, "1.25 eV": 19, "1.5 eV": 16, "2 eV": 15, "3 eV": 13, "5 eV": 8.2}, "colour_CIELAB": {"L*": 73, "a*": 1, "b*": 1, "C*": 2}, "sunlight_absorbed_by_an_opaque_piece_percent": 47, "daylight_through_a_10_nm_film_percent": 31, "width_of_hyperbolic_range_eV": 0.0, "absorption_of_a_small_sphere_in_water_um2_per_um3": {"400 to 700 nm": 16, "700 to 1350 nm": 7.2}, "mean_interband_ε2_from_800_to_2500_nm": 37}, "ground_state": {"method": "r²SCAN", "program": "dft", "energy_above_hull_meV_per_atom": 0, "magnetic_order": "none"}, "notes_on_the_results": {"notes": ["The free electrons' plasma energy is 1.92 eV (2.1 at 19° from c, 2.0 along b and 1.6 at 12° from a). The plasmon is given for light polarised in the direction in which the crystal conducts best. That polarisation's ε₁ first rises through zero at 1.35 eV, but with an ε₂ of 20 that is too damped to count as a plasmon. The lowest zero that is sharp, or has little loss, is the plasmon at 13.77 eV.", "For light polarised in the direction in which the crystal conducts best, the ε₂ of the transitions between bands is already over 1 at 0.3 eV, the lowest energy that is looked at, so no onset is given. A clear window, in which it stays under 1 just above the plasmon, is looked for only where the plasmon lies under 5 eV.", "At 633 nm, depending on the polarisation, the reflectance runs from 46 to 50%, a contrast of 3 points by the unrounded values.", "The absorption of a small sphere of it in water has no strong, clear peak between 0.5 and 5 eV, but rises to 61 μm² per μm³ by 5 eV. The sphere's plasmon needs ε₁ near −3.5 and a small ε₂.", "From 3.07 eV to 3.82 eV, ε₁ is negative for one polarisation and positive for another, and that is the widest of several such stretches. But to count as hyperbolic it has to be larger in size than ε₂ in both, and no such range is 0.05 eV wide. Within that stretch it comes nearest at 3.62 eV, where ε is −1.6 + 11i along c and 1.6 + 11i along b."]}, "run_times": {"this_property": ["r²SCAN single point with independent-particle optics (14 atoms, 192 k-points, 324 bands, k·p interpolation between the k-points): 4.6 min on 16 vCPUs (AMD EPYC)."]}}